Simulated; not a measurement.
{"formula": "Mg2TiO4", "space_group": "P4_122", "property": "relaxed structure and formation energy", "method": {"name": "r²SCAN", "program": "dft", "known_error": "On oxides and halides in our tests, it missed measured formation enthalpies by 0.07 eV per atom and volumes by 1% on average. Its competing phases and elements may have used one too. Put on one zero, their energies agreed within 0.13 meV per atom in nine of ten, but about one magnetic run in fifty ended in another state."}, "notes": ["A learned potential took the relaxation's first steps, and DFT finished it. No distortion of lower symmetry was looked for, except any that an order of spins or orbitals brings, so the crystal may be unstable against one.", "The hull is built from a list of measured and predicted phases of these elements, in the same method. Most of those were relaxed by a learned potential and then loosely by DFT, which in a few left the potential's cell as it was.", "In our tests the cohesive energies of 22 transition metals missed by 0.4 eV per atom on average, and a compound carries its elements' errors in proportion.", "A label such as Mg1 counts that element's sites, in the structure's order.", "The formation energy is relative to hcp Mg, ω-Ti (lower in r²SCAN than its usual form) and O₂ molecules.", "The relaxed crystal is itself among the listed phases, one from the Materials Project.", "In a wide-gap oxide of Ti, V, Nb, Ta, Mo or W, the gap in r²SCAN is typically 0 to 15% below the measured edge of absorption, by our tests."], "structure": {"cell": {"a": 5.978, "c": 8.396}, "sites": [["Mg", "4a", 0, 0.2485, 0], ["Mg", "4c", 0.2521, 0.2521, 0.375], ["Ti", "4b", 0.5, 0.2365, 0], ["O", "8d", 0.0266, 0.2627, 0.7523], ["O", "8d", 0.2607, 0.4831, 0.9834]], "relaxed_in": "r²SCAN", "before_relaxation": {"source": "a calculated one from the Materials Cloud three-dimensional crystals database, as copied in the data set Massive Atomic Diversity", "space_group": "P4_122", "cell": {"a": 5.982, "c": 8.391}, "sites": [["Mg", "4a", 0, 0.2498, 0], ["Mg", "4c", 0.2518, 0.2518, 0.375], ["Ti", "4b", 0.5, 0.2377, 0], ["O", "8d", 0.0277, 0.2633, 0.7518], ["O", "8d", 0.2617, 0.4834, 0.983]]}}, "values": {"formation_energy_eV_per_atom": -3.159, "energy_above_hull_meV_per_atom": 5, "cohesive_energy_eV_per_atom": 5.94, "band_gap_eV": 3.97, "gap_is_direct": true, "least_direct_gap_eV": 3.97, "density_g_per_cm3": 3.55, "volume_Å3_per_atom": 10.72, "magnetic_order": "none", "dimensions_of_bonding": 3, "is_polar": false, "nearest_neighbours_Å": {"Ti–O": 1.89, "Mg–O": 1.98}, "neighbours": {"Mg1": "6 O (2 at 2.06, 2 at 2.09 and 2 at 2.10 Å) [MgO₆ octahedron, angles 81 to 100°]", "Mg2": "4 O at 1.98 Å [MgO₄ tetrahedron]", "Ti": "6 O (2 at 1.89, 2 at 1.97 and 2 at 2.06 Å) [TiO₆ octahedron, angles 81 to 97°]", "O1": "1 Ti at 1.89 Å and 3 Mg (1 at 1.98, 1 at 2.06 and 1 at 2.09 Å)", "O2": "2 Ti at 1.97 and 2.06 Å and 2 Mg at 1.98 and 2.10 Å"}, "shortest_distances_of_other_pairs_Å": {"Mg–Ti": 2.94, "Mg–Mg": 2.97, "Ti–Ti": 3.06}, "lowest_mixture_of_other_formulas": [{"formula": "MgTiO3", "space_group": "R-3", "share_of_atoms": 0.714, "formation_energy_eV_per_atom": -3.241, "structure_is_from": "the Materials Project"}, {"formula": "MgO", "space_group": "Fm-3m", "share_of_atoms": 0.286, "formation_energy_eV_per_atom": -2.973, "structure_is_from": "the Materials Project"}], "energy_above_that_mixture_meV_per_atom": 5}, "measured": ["Measured: density 3.52 g/cm³ (tetragonal).", "Measured on Mg2TiO4 (Fd-3m): formation enthalpy -2164 kJ/mol (298 K).", "Measured on Mg2TiO4 (Fd-3m): formation enthalpy -2164 kJ/mol, or -3.2041 eV/atom (298 K).", "Measured on Mg2TiO4 (alloy, Fd-3m): formation enthalpy -2163 kJ/mol, or -3.203 eV/atom (298 K, quoted from thermochemical tables)."], "notes_on_the_results": {"notes": ["Through its 6 O, Mg1 shares edges with 2 Mg and 4 Ti, and corners with 6 Mg (Mg–O–Mg 118 to 121°). Through its 4 O, Mg2 shares corners with 6 Mg (Mg–O–Mg 118 to 121°) and 6 Ti. Through its 6 O, Ti shares edges with 4 Mg and 2 Ti, and corners with 6 Mg.", "Another structure of this formula, one from the Materials Project in space group C2, lies 5 meV per atom above the crystal, which counts as a tie, and has nearly the same volume.", "No moments survive from a start with parallel spins.", "The band gap is direct, at Γ."]}, "run_times": {"relaxation_and_ground_state": ["The learned potential PET-MAD, first guess at the structure, which DFT may not use (28 atoms): 12 s on 4 vCPUs (AMD EPYC).", "r²SCAN single point, 2 runs (28 atoms): 17 s (36 k-points, spin-polarised) and 54 s (150 k-points) on 4 vCPUs (Intel Xeon).", "r²SCAN relaxation (28 atoms, 36 k-points, 5 steps): 21 s on 4 vCPUs (Intel Xeon 6975P-C).", "r²SCAN single point with band energies, 2 runs (28 atoms, 36 k-points): 14 s (bands at 5 k-points) and 3.7 min (bands at 64 k-points) on 4 vCPUs.", "Together these used 23 vCPU-minutes."]}}